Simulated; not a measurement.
{"formula": "Tl2SbCl6", "space_group": "Fm-3m", "property": "relaxed structure and formation energy", "method": {"name": "r²SCAN+rVV10", "program": "our DFT code"}, "notes": ["A learned potential took the relaxation's first steps, and DFT finished it. No distortion of lower symmetry was looked for, except any that an order of spins or orbitals brings, so the crystal may be unstable against one.", "The values with spin–orbit coupling rest on a further run, with no atom moved. All the others leave it out. In our tests on six compounds, our DFT code and VASP differed by 0.01 eV per atom on average in the coupling's effect on the formation energy.", "The hull is built from a list of measured and predicted phases of these elements, in the same method. Most of those were relaxed by a learned potential and then loosely by DFT, which in a few left the potential's cell as it was.", "Without spin–orbit coupling, which lowers free atoms of Tl, Pb, Bi and Po, the cohesive energy is too high.", "The states at the Fermi level are averaged over about 0.1 eV.", "The formation energy is relative to hcp Tl, rhombohedral Sb and Cl₂ molecules."], "caution": "Some of these results are doubtful; see the notes after them.", "values": {"formation_energy_eV_per_atom": -1.124, "energy_above_hull_meV_per_atom": 13, "cohesive_energy_eV_per_atom": 2.83, "band_gap_eV": 0.0, "states_at_fermi_level_per_eV_per_atom": 0.4, "unenhanced_sommerfeld_coefficient_mJ_per_K2_per_mol_of_atoms": 0.95, "density_g_per_cm3": 5.06, "volume_Å3_per_atom": 27.11, "magnetic_order": "none", "formation_energy_with_spin_orbit_eV_per_atom": -1.076, "band_gap_with_spin_orbit_eV": 0.0, "states_at_fermi_level_with_spin_orbit_per_eV_per_atom": 0.41, "dimensions_of_bonding": 3, "is_polar": false, "nearest_neighbours_Å": {"Sb–Cl": 2.51, "Tl–Cl": 3.51}, "neighbours": {"Tl": "12 Cl at 3.51 Å [TlCl₁₂ cuboctahedron]", "Sb": "6 Cl at 2.51 Å [SbCl₆ octahedron]", "Cl": "1 Sb at 2.51 Å and 4 Tl at 3.51 Å"}, "lowest_mixture_of_other_formulas": [{"formula": "Tl2SbCl5", "space_group": "P2_1/c", "share_of_atoms": 0.533, "formation_energy_eV_per_atom": -1.181, "structure_is_by_analogy": true}, {"formula": "TlSbCl6", "space_group": "C2/c", "share_of_atoms": 0.267, "formation_energy_eV_per_atom": -1.065, "structure_is_from": "the Materials Project"}, {"formula": "Tl5SbCl12", "space_group": "I4_1/amd", "share_of_atoms": 0.2, "formation_energy_eV_per_atom": -1.12, "structure_is_by_analogy": true}], "energy_above_that_mixture_meV_per_atom": 13}, "structure": {"cell": {"a": 9.919}, "sites": [["Tl", "8c", 0.25, 0.25, 0.25], ["Sb", "4a", 0, 0, 0], ["Cl", "24e", 0.2528, 0, 0]], "relaxed_in": "r²SCAN+rVV10", "before_relaxation": {"source": "a calculated one from the Alexandria database", "space_group": "Fm-3m", "cell": {"a": 10.266}, "sites": [["Tl", "8c", 0.25, 0.25, 0.25], ["Sb", "4a", 0, 0, 0], ["Cl", "24e", 0.2469, 0, 0]]}}, "notes_on_the_results": {"notes": ["Through its 12 Cl, Tl shares faces with 6 Tl and 4 Sb, and corners with 12 Tl. Through its 6 Cl, Sb shares faces with 8 Tl.", "Another structure of this formula, one built by analogy with a form of Cs₂SbCl₆, in space group I4_1/amd, lies 9 meV per atom below the crystal. That structure has a formation energy of −1.134 eV per atom and 27.6 Å³ per atom, and is listed with 36 atoms in its primitive cell. On its own mesh of k-points, that structure's gap is 0.5 eV in r²SCAN+rVV10 (a full calculation, which looks between those k-points, may find it up to 1 eV narrower, or closed).", "The relaxed crystal is itself among the listed phases, one from Alexandria.", "Weak moments appear on a coarse mesh of k-points, but not on the finest.", "In our runs, under 1% of the halogen-rich crystals that began from a measured structure were metals without moments. So the real crystal may distort, split its valences or take moments, and have a gap, though HSE06 seldom opened one in such a metal's own structure."], "on_the_method": {"known_error": "On compounds with a large volume per atom in our tests, it missed measured formation enthalpies by 0.06 eV per atom and volumes by 1.7% on average. Its competing phases and elements may have used any of our builds. Put on one zero, their energies agreed within 0.13 meV per atom in nine of ten, but about one magnetic run in fifty ended in another state."}}, "run_times": {"relaxation_and_ground_state": ["The learned potential PET-MAD, first guess at the structure, which DFT may not use (9 atoms): 8 s on 4 vCPUs (AMD EPYC).", "Our DFT code, r²SCAN+rVV10 single point, 5 runs: from 4 s (9 atoms, 4×4×4 k-mesh, light settings) to 10 s (18 atoms, 32 k-points, spin-polarised, light settings) on 4 vCPUs, summing to 30 s.", "Our DFT code, r²SCAN+rVV10 single point (18 atoms, 32 k-points, spin-polarised, light settings): 3 s on one H100 GPU.", "Our DFT code, r²SCAN+rVV10 relaxation, 3 runs (9 atoms): from 7 s (7×7×7 k-mesh, 2 steps) to 20 s (6×6×6 k-mesh, spin-polarised, 6 steps) on 4 vCPUs (Intel Xeon), summing to 38 s.", "Our DFT code, r²SCAN+rVV10 relaxation (9 atoms, 7×7×7 k-mesh, spin-polarised, 2 steps): 3 s on one H100 GPU.", "Our DFT code, r²SCAN+rVV10 single point with band energies (9 atoms, 6×6×6 k-mesh, bands at 45 k-points): 3 s on one H100 GPU.", "Our DFT code, r²SCAN+rVV10 single point with density of states (9 atoms, 4×4×4 k-mesh, 8×8×8 k-mesh for the density of states): 6 s on 4 vCPUs (AMD EPYC 9R45).", "Our DFT code, r²SCAN+rVV10+SOC single point with density of states (9 atoms, 4×4×4 k-mesh, 8×8×8 k-mesh for the density of states): 4 s on one H100 GPU.", "Together these used 5.5 vCPU-minutes and 12 s of an H100."]}}